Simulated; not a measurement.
{"film": "amorphous In–Ga–Zn oxide (In:Ga:Zn = 3:2:1)", "defect": "one added O", "series": "Added O atoms in amorphous In–Ga–Zn oxide (In:Ga:Zn = 3:2:1), from site to site", "method": "Plane-wave PAW DFT in our DFT code, at the one k-point (¼, ¼, ¼) and at the film's own fixed lattice. r²SCAN found the structures, with the middle of a smooth cutoff at 330 eV in the searches and then at 540 eV. HSE06, DD-PBE0 and HISS are single points at those structures, at 510 eV. DD-PBE0 has 1/ε∞ = 0.267 of exact exchange, by the film's calculated ε∞, and HISS is a double range-separated hybrid. An even number of electrons was relaxed without spin, and then tested for a lower magnetic state in r²SCAN, but in the hybrids only at a peroxide's saddles with a narrow gap. \"HSE06, relaxed\" is no single point, but has each structure converged again in HSE06. At each charge DFT relaxed starting structures about the site. Where a first round of those gave a form of the wanted sort, with an even number of electrons, a learned potential proposed more. The lowest form of that sort was taken, which needn't be the lowest in the cell. Where hops were searched, it then settled, step by step, into any lower minimum that it reaches with its charge kept, either over less than 0.2 eV or, if that minimum is no hop away, by a way no higher than its lowest hop. The film wasn't annealed about it. At −2 the added O is an oxide ion like the rest, and is taken to be the one that is left over when all O are matched to the perfect film's sites by the least movement. At 0 two O are bonded, as a peroxide. The first starts lay within about 3.5 Å of the chosen O, and were followed wherever they relaxed to. The charge −1, which has one hole within 4.2 Å of the added O, was searched from their forms. A single hole counts as trapped if two atoms have at least 0.45 of its spin in r²SCAN, by Hirshfeld's moments. r²SCAN tends to spread a hole, and to distort the film too little about it. It may find none where a hybrid would, and the hybrids' single points may bind one too weakly. That, or a missed form, would make the correlation energy U too low. So a hole was also relaxed in HSE06 directly, with the metals pushed back from one O near the defect, and the spin set there. It began from r²SCAN's lowest minimum, or from the form with no hole, and r²SCAN's starts may include its result. In \"HSE06, relaxed\", levels and comparisons between sites take the lower of the two forms, unless that hole went over 4.2 Å away. Where it's over 0.1 eV the lower, those comparisons leave out the other methods' values that involve this charge, as a film's means always do. They leave out those values in every method where HSE06's hole didn't stay at the defect, and r²SCAN's lies over 0.2 eV above one that spread or went elsewhere. A formation energy has the Fermi level at the same method's conduction edge, counts O from ½O₂ at rest, and has Kumagai and Oba's correction for a charge's images. A level (q/q′) is the Fermi level at which those charges' lowest forms tie. Unless they say otherwise, levels are counted from the same method's conduction edge in the perfect cell, with its atoms at rest, so a positive one is in the band. The valence edge is that cell's highest filled level, and a level under it means that the holes would rather be in the band. Two charges' forms may lie at different places, and what is calculated from both then includes the energy of that move. The edges are from a 2×2×2 mesh through Γ. Electrons that spread over more than a quarter of the atoms are the band's, and give no value. Atoms' charges and spins, lengths and harmonic wavenumbers are r²SCAN's, the last with all but the defect's own atoms held. A free energy adds the ideal gases, those atoms' modes and an O₂'s spin states, less the chosen O's three modes for each O of the film that those atoms include or replace, and no other change in the film's vibrations or edges. To see whether the glass itself had relaxed, each of r²SCAN's forms was undone and relaxed, which can miss a gain. A form one hop away wasn't, and may include one. It's the end of a hop that was recorded, and others may end lower. In, Ga and Zn count as bonded to O, F or N within 2.65, 2.35 and 2.5 Å, and to Cl within 0.35 more. Two anions are bonded within 2.1 Å, or 2.3 with Cl. A metal's count of O leaves out an added O₂. Its bond to O is broken or made if it passes that length by 0.15 Å on both sides. Coordinates are in Å from the middle of the defect's anions, or from the O that has most of a lone hole, as are a form's distances to the chosen site and to other forms. The film's change leaves out any atom that is added or taken out, with its bonds.", "film's_making": "The film is modelled by 8 cubic, periodic and stoichiometric cells of 174 atoms, with no surface and no hydrogen of their own. A learned potential cooled each from a melt, at 10 K/ps from 1,900 to 700 K, at no pressure. r²SCAN relaxed the cells to zero pressure, though a cube keeps a shear stress of about 1 GPa, and aged them: it put a vacancy (neutral, and +2) or a proton at each O, or a hydride beside each metal atom, relaxed, undid that and relaxed again, and kept any form that was over 0.04 eV lower with no O–O or metal–metal bond. A wider search can still find lower ones. A sputtered or ALD film isn't made so, and its structure may differ.", "known_errors": "At 30 sites of ten such defects in three compositions, r²SCAN's search was repeated with up to twice the starts and other random shakes. Of their 55 forms, 51 kept their energy within 0.05 eV. The other four differed by 0.3 to 0.5 eV (20 to 35% of r²SCAN's mean gap), two each way, so a search can miss a lower form. In cells four times as large, relaxed again in r²SCAN at the lower cutoff and with no new search, 55 formation energies moved by 0.13 eV, and 39 levels by 0.12 (root mean squares; both about 9% of that gap). Those of charged added O, of two holes and of two trapped electrons moved by up to 0.5. At the same structures, 16 r²SCAN levels differed in VASP by 0.04 eV, and 47 formation energies by 0.08 (root mean squares; 3 and 6% of that gap). From each method's conduction edge, 27 two-electron levels of added O, and of N, F or Cl in an O's place, lay on average 0.60 eV higher in r²SCAN than in the RPA with G₀W₀'s edge, and 0.42 higher in HSE06 (20 and 14% of G₀W₀'s gap). DD-PBE0's and HISS's differed from the RPA's by 2 and 4% of it (root mean squares).", "lab_check": "No energy or level of this defect in an amorphous film was compared with a measurement, so those and their trends with composition are unchecked. We found no sound measured energy of a peroxide of In, Ga or Zn. In crystals, the enthalpies of making Li₂O₂, SrO₂ and BaO₂ from their metals' oxides and O₂ were compared with measured ones, at 298 K and with r²SCAN's harmonic modes. HSE06's were too high by 0.29 eV for each added O (a root mean square; 49% of their size), which misses our bar of 0.2 eV, DD-PBE0's by 49%, HISS's by 41% and r²SCAN's by 27%. HSE06's changes between metals were off by 17% of the measured changes, within our bar of 50%. HSE06's gap of amorphous InGaZnO₄ is 21% under measured ones, and DD-PBE0's and HISS's are 8 to 9% over.", "cell": {"atoms": "In36 Ga24 Zn12 O102", "side_Å": 13.03, "film's_density_g/cm³": 6.15}, "site": "cell 4, site 122, an O that was chosen at random, apart from its cell's others", "cell's_gap_eV": {"r²SCAN": 1.33, "HSE06": 2.38, "DD-PBE0": 3.24, "HISS": 3.36, "HSE06, relaxed": 2.49}, "calculated_static_permittivity_in_the_correction": 14.0, "charges": [{"charge": "0", "starting_structures": "51", "it_is": "a peroxide ion", "bonds": ["O–O at 1.491 Å"], "its_anions": [{"atom": "O", "its_metals_(and_how_many_O_each_has)": "In at 2.28 Å (6 O), In at 2.43 Å (6 O), In at 2.49 Å (6 O)", "Bader_charge_e": -0.7}, {"atom": "O", "its_metals_(and_how_many_O_each_has)": "In at 2.14 Å (5 O), In at 2.20 Å (6 O), In at 2.43 Å (6 O)", "Bader_charge_e": -0.74}], "from_the_chosen_site_Å": 3.93, "film's_change": {"furthest_move": "Zn by 1.43 Å", "move_over_0.5_Å": "1 Zn and 2 O", "bonds_broken": "1 In–O and 3 Zn–O", "bonds_made": "1 In–O and 2 Zn–O"}, "atoms_within_3.5_Å_xyz": "O -0.58 0.47 0.04; O 0.58 -0.47 -0.04; In -0.60 -2.26 -0.57; In 1.96 0.62 -1.26; O 1.68 2.16 0.31; In -1.35 0.99 -2.20; O -0.08 -0.34 2.75; In -0.48 2.65 0.67; O -1.06 -1.15 -2.35; In -2.03 -0.05 2.00; In 1.43 -1.63 1.92; O -2.37 -1.60 0.54; O 0.61 1.64 -2.53; O -2.48 1.83 1.00; O 0.18 -3.13 1.12", "its_own_atoms'_wavenumbers_cm⁻¹": [826, 526, 411, 370, 291, 246], "formation_energy_eV": {"r²SCAN": 0.87, "HSE06": 1.22, "DD-PBE0": 1.23, "HISS": 1.28, "HSE06, relaxed": 1.23}, "to_add_for_a_free_energy_eV": {"against": "0.2 bar of O₂"}}, {"charge": "−1", "starting_structures": "17, of which 8 trapped their charge on other atoms", "its_anions": [{"atom": "O", "its_metals_(and_how_many_O_each_has)": "Ga at 1.89 Å (5 O), In at 2.26 Å (6 O)", "Bader_charge_e": -0.79, "spin": 0.82}], "atoms_with_at_least_0.1_of_the_hole's_spin": [{"atom": "O", "its_metals_(and_how_many_O_each_has)": "Ga at 1.89 Å (5 O), In at 2.26 Å (6 O)", "Bader_charge_e": -0.79, "spin": 0.82, "is_the_defect's_own_atom": true}], "from_the_chosen_site_Å": 4.54, "film's_change": {"furthest_move": "O by 1.51 Å", "move_over_0.5_Å": "3 O and 1 In", "bonds_broken": "2 In–O and 1 Ga–O", "bonds_made": "3 In–O"}, "atoms_within_3.5_Å_xyz": "O 0.00 0.00 0.00; Ga 0.36 1.33 1.29; In 1.48 -1.00 -1.38; O 1.04 -0.04 2.53; O 0.15 2.74 -0.02; O 1.19 0.92 -2.42; O 1.69 -2.45 0.26; O -2.18 1.43 -1.62; O -0.01 -2.07 -2.31; Zn -0.69 1.05 -2.87; O 3.16 -0.32 -0.36; O -2.98 0.75 1.23; Ga -3.27 0.38 -0.53; O -0.92 1.93 2.60; O -1.17 -3.14 0.60; In 2.73 -1.31 1.68; O 2.03 2.26 1.66", "formation_energy_eV": {"r²SCAN": 0.1, "HSE06": 0.19, "DD-PBE0": -0.21, "HISS": -0.5, "HSE06, relaxed": 0.15}, "of_which_the_images'_correction_in_r²SCAN_eV": 0.06, "the_hole_as_it_relaxed_in_HSE06_directly,_with_that_method's_lengths_and_spins": {"its_anions": [{"atom": "O", "its_metals_(and_how_many_O_each_has)": "Ga at 1.90 Å (5 O), In at 2.25 Å (5 O)", "spin": 0.87}], "atoms_with_at_least_0.1_of_the_hole's_spin": [{"atom": "O", "its_metals_(and_how_many_O_each_has)": "Ga at 1.90 Å (5 O), In at 2.25 Å (5 O)", "spin": 0.87, "is_the_defect's_own_atom": true}], "from_the_chosen_site_Å": 4.57, "from_the_other_charges'_forms_Å": {"0": 6.4, "−2": 0.5}, "film's_change": {"furthest_move": "O by 1.53 Å", "move_over_0.5_Å": "3 O and 1 In", "bonds_broken": "2 In–O and 2 Ga–O", "bonds_made": "3 In–O"}, "formation_energy_eV": {"HSE06, relaxed": 0.15}}}, {"charge": "−2", "starting_structures": "39", "it_is": "an oxide ion", "its_anions": [{"atom": "O", "its_metals_(and_how_many_O_each_has)": "Ga at 1.82 Å (4 O), Ga at 1.90 Å (6 O), In at 2.46 Å (6 O)", "Bader_charge_e": -1.33}], "from_the_chosen_site_Å": 4.96, "film's_change": {"furthest_move": "O by 1.14 Å", "move_over_0.5_Å": "2 O, 1 Ga and 1 In", "bonds_broken": "2 In–O and 1 Ga–O", "bonds_made": "2 In–O and 1 Ga–O"}, "atoms_within_3.5_Å_xyz": "O 0.00 0.00 0.00; Ga -1.77 0.22 -0.36; Ga 1.03 1.24 1.02; In 1.85 -0.83 -1.40; O 2.62 0.34 0.14; O -1.74 1.55 -1.71; O 0.70 2.83 -0.09; O 1.52 0.06 2.58; O -2.65 -1.37 -0.64; O -2.77 1.07 0.94; O 0.47 -2.02 -2.41; O 1.63 1.07 -2.55; O -0.44 2.01 2.50; O -0.60 -3.16 0.49; Zn -0.23 1.23 -3.03; O 2.34 -2.39 0.11; In -1.32 -2.83 -1.45", "its_own_atoms'_wavenumbers_cm⁻¹": [672, 396, 251], "formation_energy_eV": {"r²SCAN": -1.24, "HSE06": -1.45, "DD-PBE0": -2.21, "HISS": -2.51, "HSE06, relaxed": -1.58}, "of_which_the_images'_correction_in_r²SCAN_eV": 0.34, "to_add_for_a_free_energy_eV": {"against": "0.2 bar of O₂", "100 °C": 0.38}}], "between_the_charges'_forms_in_r²SCAN_Å": {"0 and −1": 6.4, "0 and −2": 6.7, "−1 and −2": 0.5}, "levels_from_the_conduction_edge_eV": {"(0/−2)": {"r²SCAN": -1.05, "HSE06": -1.34, "DD-PBE0": -1.72, "HISS": -1.89, "HSE06, relaxed": -1.4}, "(0/−1)": {"r²SCAN": -0.77, "HSE06": -1.03, "DD-PBE0": -1.44, "HISS": -1.78, "HSE06, relaxed": -1.07}, "(−1/−2)": {"r²SCAN": -1.34, "HSE06": -1.64, "DD-PBE0": -2.0, "HISS": -2.0, "HSE06, relaxed": -1.73}}, "those_levels_over_the_valence_edge_eV": {"(0/−2)": {"r²SCAN": 0.28, "HSE06": 1.04, "DD-PBE0": 1.52, "HISS": 1.46, "HSE06, relaxed": 1.09}, "(0/−1)": {"r²SCAN": 0.57, "HSE06": 1.35, "DD-PBE0": 1.8, "HISS": 1.57, "HSE06, relaxed": 1.42}, "(−1/−2)": {"r²SCAN": -0.01, "HSE06": 0.74, "DD-PBE0": 1.24, "HISS": 1.35, "HSE06, relaxed": 0.76}}, "correlation_energy_U,_the_second_electron's_level_less_the_first's_eV": {"r²SCAN": -0.57, "HSE06": -0.62, "DD-PBE0": -0.56, "HISS": -0.22, "HSE06, relaxed": -0.66}, "stablest_of_these_charges_at_the_conduction_edge,_before_any_hop": {"r²SCAN": "−2", "HSE06": "−2", "DD-PBE0": "−2", "HISS": "−2", "HSE06, relaxed": "−2"}, "those_methods_agree_on_it": true, "notes": ["At charge −2, this is the form into which it settled while its hops were searched, 0.55 eV under the first search's lowest in r²SCAN.", "At charge 0, this is the form into which it settled while its hops were searched, 0.07 eV under the first search's lowest in r²SCAN.", "At charge −1, r²SCAN's search also reached a form that is 0.43 eV lower, but isn't counted, as it traps its charge on other atoms.", "In r²SCAN the level (−1/−2) is under the valence edge, so that charge's holes would rather be in the band."], "note_on_the_runs": "A run of rough relaxations has up to four, with the time of all and the steps of the longest.", "run_times": ["rough r²SCAN relaxations of a search, in our DFT code, 48 runs (174 to 175 atoms): 210 to 3,263 s each on 4 vCPUs (AMD EPYC, AMD EPYC 9755, Intel Xeon).", "relaxations with a learned potential, and not DFT, 2 runs (175 atoms): 7 to 8 s each on one shared H100.", "r²SCAN relaxation and single point, in our DFT code, 9 runs (174 to 175 atoms): 205 to 569 s each on 8 vCPUs (AMD EPYC, AMD EPYC 9755, Intel Xeon, Intel Xeon 6975P-C).", "single points in HSE06, DD-PBE0, HISS, with the search for lower states, in our DFT code, 6 runs (175 atoms): 39 to 137 s each on one H100.", "HSE06 relaxation and single point, in our DFT code, 8 runs (175 atoms): 23 to 62 s each on one H100.", "r²SCAN force constants by finite differences, in our DFT code, 5 runs (174 to 175 atoms): 246 to 656 s each on 8 vCPUs (AMD EPYC, Intel Xeon, Intel Xeon 6975P-C).", "the molecule O₂ in each method, in our DFT code (2 atoms): 291 s on 8 vCPUs (AMD EPYC).", "rough r²SCAN relaxations of a search, in our DFT code (174 atoms): 7 s on one H200.", "r²SCAN relaxation and single point, in our DFT code (174 atoms): 12 s on one H200.", "single points in HSE06, DD-PBE0, HISS, with the search for lower states, in our DFT code (174 atoms): 38 s on one H200.", "HSE06 relaxation and single point, in our DFT code (174 atoms): 21 s on one H200.", "single points in r²SCAN, HSE06, DD-PBE0, HISS, with the search for lower states, in our DFT code (174 atoms): 120 s on one H200.", "single points in HSE06, with the search for lower states, in our DFT code (174 atoms): 36 s on one H200."]}